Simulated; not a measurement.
{"material": "amorphous SiO₂/largely crystalline HfO₂ with an oxide layer of 75% P and 25% Li", "family": "dipole layers between amorphous silica and largely crystalline hafnia", "design": {"dopant": "Li", "codopant": "P", "share": 75}, "added_cations_1e14_per_cm2": {"Li": 1.81, "P": 5.44}, "method": "Learned potentials made this structure. NEP89 quenched the two films, and PET-MAD relaxed them, and then, with every mass set to 25 u, melted the middle of the stack at 5000 K, held it at 3200 K for 4.5 ps, cooled it to 1400 K in 9 ps and then to 100 K, and relaxed it. r²SCAN at 500 eV (PAW, Γ point, dipole correction) then relaxed it for up to 12 steps, towards 0.12 eV/Å. Atoms tagged 0 stayed where the potentials put them, and those tagged 2 moved as one body. The undoped stacks' and crystalline oxides' values were calculated beforehand in the DFT code, with the same PAW files. A threshold shift is the vacuum step of a blank, which is the same stack with a layer of HfO₂, less this stack's. In trials with P alone, no chain of bonds joined the silica to the hafnia in 3 of 16 cells. The shift of such a cell is that of two separate faces with the oxide between them, and not of a bonded gate stack.", "check_against_measurements": "This method missed its check: for six elements, differences between mean shifts were 0.32 V off, where 0.25 was allowed and predicting no change gives 0.44. That supports a large change's direction, and not its size. The other quantities are unchecked. No measured shift was compared for Li. No measured shift was compared for P.", "limits": "There is no silicon channel, gate metal or fixed charge, and the layer was put at the interface by hand. The potentials have no explicit long-range electrostatics. PET-MAD's energies favour large dipoles more than r²SCAN's do, so it probably exaggerates differences between layers. The slab's free faces can set its gap. The melt's height is fixed by an assumed volume for each oxide, which the added thickness mostly repeats.", "note": "This is one small glass. Its step scatters from glass to glass by 0.6 to 1.2 V, depending on the layer, so only the mean of many is a prediction. A state's shares are as the DFT code divides it among the atoms, and another division would give other shares.", "zero_of_the_shifts": "The blank only adds HfO₂ to HfO₂, which should shift nothing, yet its vacuum step lies 0.26 ± 0.05 V from that of the stack with no layer, for an unknown cause. So the zero of these shifts is unsure by about that much, and those from the blank were mostly more negative than the measured ones.", "threshold_shift_of_all_cells_V": {"mean": -0.681, "standard_error": 0.123, "cells": 127, "mean_from_the_stack_with_no_layer": -0.417}, "r2SCAN": {"vacuum_step_hafnia_less_silica_eV": -0.966, "slab_gap_eV": 4.219, "highest_filled_state_shares": {"O": 0.96, "Si": 0.0, "Hf": 0.04, "P": 0.0, "Li": 0.0}, "lowest_empty_state_shares": {"O": 0.39, "Si": 0.0, "Hf": 0.61, "P": 0.0, "Li": 0.0}, "threshold_shift_V": -0.674, "largest_force_left_eV_per_angstrom": 0.068, "dopants": {"Li": {"effective_coordination_number": 2.63, "oxygen_bond_angstrom": 1.905, "share_of_its_oxygens_on_Si": 0.0, "share_of_its_oxygens_on_Hf": 0.4}, "P": {"effective_coordination_number": 3.85, "oxygen_bond_angstrom": 1.534, "share_of_its_oxygens_on_Si": 0.29, "share_of_its_oxygens_on_Hf": 0.43}}, "Si_O_Si_bridges": 45, "oxygens_on_one_Si": 7, "O_O_bonds": 0}, "HSE06_on_that_structure": {"vacuum_step_hafnia_less_silica_eV": -1.075, "slab_gap_eV": 5.233}, "structure_from_the_learned_potentials": {"cell_angstrom": [10.5, 10.5, 30.0], "elements": "O O Si O Si O Si O O O O Si O Si O O Si O O O O O O Si O O O O Si O O O Si Si Si O O Si O O Si O Si O O Si Si O O Si O Si Si O Si Si O O O O O O O O O O O Si O O Si Si O O Hf Hf O O O Hf Hf O O O O Hf Hf O Hf O Hf Hf O O O O O O O Hf Hf O O O O O O O O O Hf Hf O O O Hf Hf O O Hf O Hf O O O O Hf O Hf Hf O Hf Hf O O O O O Hf O Hf O O O P O O O O O P Li O P P O O O P O O O Li O O P O O", "tags": "000011001110110101010000001100001000010110110011101011110100011001001010111221221112122122212111212211112111122112121222212221112221122212121221111111111111111111111111", "positions_angstrom": [[2.664, 7.051, 7.663], [5.564, 3.476, 8.135], [6.219, 0.589, 7.165], [2.446, 10.055, 9.075], [4.504, 2.014, 11.465], [7.592, 10.358, 10.44], [6.163, 3.412, 6.634], [1.375, 8.033, 5.63], [8.904, 9.278, 12.248], [6.774, 6.49, 10.239], [1.065, 0.258, 16.723], [8.824, 4.387, 7.452], [5.077, 6.413, 12.388], [6.544, 1.723, 13.599], [7.292, 1.156, 8.277], [0.786, 5.25, 10.387], [5.41, 6.345, 6.141], [4.248, 7.143, 10.011], [6.736, 7.254, 5.831], [10.458, 10.022, 10.14], [0.376, 8.959, 7.882], [8.032, 5.595, 8.132], [9.531, 3.603, 8.693], [0.558, 3.048, 8.715], [3.46, 4.846, 8.713], [6.916, 9.828, 6.43], [5.232, 2.313, 12.838], [5.386, 1.119, 10.42], [0.179, 8.973, 6.284], [4.008, 6.889, 5.447], [3.392, 2.081, 8.735], [5.607, 4.732, 5.817], [0.741, 3.921, 11.457], [7.649, 8.38, 6.622], [3.836, 6.4, 8.59], [9.908, 4.815, 6.312], [5.872, 1.86, 6.168], [9.998, 10.331, 11.632], [5.21, 6.528, 7.739], [1.343, 7.83, 10.024], [8.604, 2.673, 11.824], [7.77, 8.082, 8.233], [5.546, 7.187, 11.025], [9.321, 7.001, 10.082], [9.162, 8.438, 5.985], [3.307, 0.58, 8.113], [7.977, 6.799, 9.197], [9.438, 1.301, 11.812], [0.857, 6.179, 14.637], [0.934, 4.253, 6.206], [1.568, 4.793, 12.649], [4.21, 3.451, 8.999], [6.952, 1.219, 9.874], [6.81, 0.22, 12.995], [1.07, 9.238, 9.278], [7.327, 9.674, 11.888], [0.987, 2.714, 5.585], [4.28, 3.397, 10.649], [1.383, 4.032, 7.736], [1.86, 5.415, 5.573], [4.829, 0.07, 7.861], [1.1, 2.864, 10.222], [7.584, 2.551, 10.553], [2.594, 0.757, 6.658], [7.766, 3.491, 6.653], [7.767, 2.72, 13.193], [0.278, 0.039, 5.777], [2.464, 6.873, 6.043], [6.18, 8.565, 11.626], [0.528, 1.597, 7.966], [0.314, 6.749, 10.641], [1.073, 1.298, 6.436], [7.47, 2.243, 17.599], [2.46, 3.59, 20.321], [9.421, 5.287, 20.281], [2.6, 8.645, 24.133], [1.13, 8.648, 22.739], [2.669, 7.423, 17.364], [9.1, 8.656, 22.532], [2.602, 1.643, 24.132], [8.978, 8.558, 20.365], [10.327, 10.326, 20.824], [7.986, 6.787, 19.767], [1.454, 10.396, 24.553], [10.263, 8.584, 18.752], [2.601, 5.141, 24.13], [0.018, 3.394, 23.017], [10.016, 1.56, 18.897], [7.854, 5.146, 24.117], [3.899, 6.893, 24.502], [5.264, 6.895, 23.027], [3.863, 1.807, 20.366], [3.898, 10.394, 24.508], [5.834, 6.837, 16.816], [4.482, 3.349, 16.611], [4.891, 1.693, 18.778], [9.101, 1.645, 22.535], [7.82, 10.182, 20.169], [1.133, 5.143, 22.734], [5.262, 10.395, 23.029], [3.743, 5.105, 20.484], [6.303, 1.738, 15.136], [4.649, 10.422, 20.917], [2.264, 9.184, 19.444], [3.846, 8.649, 22.547], [4.434, 5.387, 18.721], [10.306, 6.976, 20.925], [4.956, 3.444, 20.969], [2.003, 3.388, 17.399], [6.376, 8.646, 22.733], [5.265, 3.394, 23.026], [0.904, 3.184, 19.133], [2.439, 3.431, 15.008], [6.378, 1.643, 22.74], [9.197, 4.053, 18.413], [0.019, 6.895, 23.015], [3.976, 8.576, 20.399], [9.151, 6.898, 24.485], [6.708, 10.393, 24.551], [7.853, 8.646, 24.118], [9.104, 5.147, 22.532], [4.446, 8.28, 16.614], [1.454, 3.395, 24.553], [9.149, 10.398, 24.495], [3.85, 1.642, 22.546], [2.634, 6.865, 20.406], [0.796, 10.434, 18.863], [2.041, 1.381, 19.421], [7.856, 1.644, 24.122], [0.016, 10.398, 23.02], [3.898, 3.39, 24.502], [5.616, 1.428, 16.978], [8.782, 1.353, 20.479], [6.378, 5.146, 22.732], [6.709, 3.398, 24.548], [1.456, 6.892, 24.548], [5.183, 6.852, 20.888], [9.149, 3.397, 24.488], [1.461, 7.249, 18.85], [3.85, 5.141, 22.546], [6.033, 6.502, 18.753], [1.132, 1.646, 22.737], [6.71, 6.897, 24.546], [4.998, 8.295, 18.727], [1.378, 6.208, 13.257], [3.133, 1.147, 12.009], [10.222, 3.42, 20.866], [3.249, 1.379, 16.34], [2.927, 9.491, 15.56], [1.124, 2.494, 12.632], [2.246, 0.277, 15.769], [5.248, 5.074, 16.15], [9.628, 3.904, 11.779], [7.748, 3.454, 18.477], [3.035, 3.039, 16.299], [0.435, 7.0, 12.287], [4.32, 5.37, 14.532], [0.978, 10.419, 12.416], [4.277, 6.611, 13.736], [5.364, 10.026, 16.732], [4.67, 7.863, 14.482], [7.655, 3.01, 19.98], [1.124, 4.622, 15.511], [1.913, 0.925, 14.355], [2.783, 6.92, 13.131], [1.798, 1.179, 12.805], [0.623, 5.349, 19.094], [6.838, 4.621, 18.179]]}, "structure_after_r2SCAN": {"cell_angstrom": [10.5, 10.5, 30.0], "elements": "O O Si O Si O Si O O O O Si O Si O O Si O O O O O O Si O O O O Si O O O Si Si Si O O Si O O Si O Si O O Si Si O O Si O Si Si O Si Si O O O O O O O O O O O Si O O Si Si O O Hf Hf O O O Hf Hf O O O O Hf Hf O Hf O Hf Hf O O O O O O O Hf Hf O O O O O O O O O Hf Hf O O O Hf Hf O O Hf O Hf O O O O Hf O Hf Hf O Hf Hf O O O O O Hf O Hf O O O P O O O O O P Li O P P O O O P O O O Li O O P O O", "tags": "000011001110110101010000001100001000010110110011101011110100011001001010111221221112122122212111212211112111122112121222212221112221122212121221111111111111111111111111", "positions_angstrom": [[2.664, 7.051, 7.663], [5.564, 3.476, 8.135], [6.219, 0.589, 7.165], [2.446, 10.055, 9.075], [4.543, 2.018, 11.462], [7.642, 10.358, 10.423], [6.163, 3.412, 6.634], [1.375, 8.033, 5.63], [8.946, 9.281, 12.25], [6.792, 6.489, 10.226], [1.35, 0.253, 16.716], [8.824, 4.387, 7.452], [5.13, 6.396, 12.355], [6.609, 1.754, 13.554], [7.292, 1.156, 8.277], [0.811, 5.246, 10.351], [5.41, 6.345, 6.141], [4.263, 7.156, 10.0], [6.736, 7.254, 5.831], [10.484, 10.043, 10.153], [0.376, 8.959, 7.882], [8.032, 5.595, 8.132], [9.531, 3.603, 8.693], [0.558, 3.048, 8.715], [3.46, 4.846, 8.713], [6.916, 9.828, 6.43], [5.253, 2.306, 12.849], [5.444, 1.139, 10.421], [0.179, 8.973, 6.284], [4.008, 6.889, 5.447], [3.392, 2.081, 8.735], [5.607, 4.732, 5.817], [0.821, 3.919, 11.434], [7.649, 8.38, 6.622], [3.836, 6.4, 8.59], [9.908, 4.815, 6.312], [5.872, 1.86, 6.168], [10.047, 10.34, 11.656], [5.21, 6.528, 7.739], [1.346, 7.838, 10.033], [8.674, 2.692, 11.8], [7.77, 8.082, 8.233], [5.57, 7.199, 11.008], [9.343, 6.992, 10.096], [9.162, 8.438, 5.985], [3.307, 0.58, 8.113], [8.001, 6.801, 9.199], [9.491, 1.31, 11.833], [0.954, 5.999, 14.605], [0.934, 4.253, 6.206], [1.764, 4.772, 12.541], [4.21, 3.451, 8.999], [7.001, 1.223, 9.875], [6.863, 0.25, 12.952], [1.071, 9.241, 9.281], [7.374, 9.677, 11.872], [0.987, 2.714, 5.585], [4.306, 3.397, 10.643], [1.383, 4.032, 7.736], [1.86, 5.415, 5.573], [4.829, 0.07, 7.861], [1.141, 2.855, 10.205], [7.67, 2.552, 10.517], [2.594, 0.757, 6.658], [7.766, 3.491, 6.653], [7.797, 2.776, 13.132], [0.278, 0.039, 5.777], [2.464, 6.873, 6.043], [6.215, 8.578, 11.599], [0.528, 1.597, 7.966], [0.344, 6.734, 10.654], [1.073, 1.298, 6.436], [7.822, 2.249, 17.546], [2.856, 3.61, 20.248], [9.787, 5.278, 20.244], [2.992, 8.635, 24.104], [1.522, 8.638, 22.71], [3.02, 7.384, 17.342], [9.492, 8.646, 22.503], [2.994, 1.634, 24.103], [9.361, 8.553, 20.338], [10.715, 10.327, 20.806], [8.372, 6.793, 19.72], [1.846, 10.387, 24.524], [10.642, 8.583, 18.738], [2.993, 5.132, 24.101], [0.41, 3.385, 22.988], [10.386, 1.544, 18.875], [8.247, 5.137, 24.088], [4.291, 6.884, 24.474], [5.656, 6.886, 22.998], [4.222, 1.804, 20.35], [4.29, 10.385, 24.479], [6.159, 6.857, 16.744], [4.757, 3.352, 16.563], [5.227, 1.722, 18.753], [9.493, 1.636, 22.506], [8.218, 10.185, 20.14], [1.525, 5.134, 22.705], [5.654, 10.386, 23.0], [4.17, 5.093, 20.447], [6.483, 1.769, 15.1], [5.026, 10.415, 20.881], [2.642, 9.171, 19.426], [4.238, 8.64, 22.518], [4.879, 5.354, 18.683], [10.679, 6.964, 20.898], [5.348, 3.424, 20.945], [2.284, 3.403, 17.309], [6.768, 8.637, 22.704], [5.657, 3.385, 22.998], [1.273, 3.185, 19.091], [2.711, 3.402, 14.927], [6.77, 1.634, 22.711], [9.619, 4.007, 18.341], [0.412, 6.886, 22.986], [4.356, 8.566, 20.364], [9.543, 6.889, 24.456], [7.1, 10.384, 24.522], [8.245, 8.637, 24.09], [9.496, 5.138, 22.503], [4.762, 8.291, 16.588], [1.846, 3.386, 24.524], [9.542, 10.389, 24.466], [4.242, 1.633, 22.517], [3.037, 6.838, 20.354], [1.166, 10.428, 18.864], [2.414, 1.386, 19.381], [8.248, 1.635, 24.094], [0.408, 10.389, 22.991], [4.29, 3.381, 24.474], [5.942, 1.442, 16.967], [9.164, 1.365, 20.454], [6.77, 5.137, 22.704], [7.101, 3.389, 24.519], [1.849, 6.883, 24.519], [5.586, 6.845, 20.848], [9.541, 3.387, 24.459], [1.824, 7.241, 18.839], [4.242, 5.132, 22.517], [6.426, 6.52, 18.681], [1.524, 1.637, 22.709], [7.102, 6.888, 24.517], [5.343, 8.285, 18.676], [1.503, 6.131, 13.244], [3.185, 1.12, 11.954], [10.603, 3.408, 20.834], [3.523, 1.378, 16.274], [3.213, 9.495, 15.552], [1.202, 2.476, 12.645], [2.512, 0.27, 15.747], [5.502, 5.101, 16.147], [9.718, 3.907, 11.79], [8.153, 3.461, 18.409], [3.324, 3.034, 16.217], [0.533, 6.938, 12.303], [4.492, 5.378, 14.552], [1.027, 10.417, 12.44], [4.407, 6.604, 13.742], [5.678, 10.046, 16.718], [4.86, 7.863, 14.432], [8.054, 3.042, 19.921], [1.34, 4.513, 15.58], [2.107, 0.875, 14.331], [2.878, 6.905, 13.206], [1.882, 1.165, 12.804], [0.982, 5.35, 19.078], [7.286, 4.655, 18.1]]}, "run_times": ["melt and quench of 2 cells with the learned potential PET-MAD, 64 runs (168 atoms): 2,181 to 4,657 s each on 4 vCPUs (AMD EPYC, Intel Xeon).", "r²SCAN relaxation, 128 runs (168 atoms): 106 to 568 s each on 16 vCPUs (AMD EPYC, Intel Xeon).", "HSE06 single point, 4 runs (168 atoms): 390 to 736 s each on 16 vCPUs (AMD EPYC, Intel Xeon)."]}